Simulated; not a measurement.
{"material": "amorphous Y₁O₁.₀₉N₀.₂₇ on 4H-SiC", "family": "amorphous insulators on GaN and silicon carbide", "design": {"channel": "4H-SiC", "host": "Y", "guest": null, "share": 0.3, "nitrogen": 0.2}, "what": "band alignment of amorphous Y₁O₁.₀₉N₀.₂₇ on 4H-SiC(0001)", "method": "The line-up is the mean of 10 stacks in r²SCAN, and the insulator's edges are the median of 6 vibrating cells in dielectric-dependent PBE0. All were quenched with the learned potential PET-MAD. The channel's edges are HSE06's, with spin–orbit coupling. The code is our DFT code, but for the channel's lattice and spin–orbit shift and the permittivity, which are VASP's. The interfaces are abrupt, with no interlayer. A stack has a gap if r²SCAN gives it over 0.3 eV at its one k-point. The others are averaged in, and the barriers are unsound if they are the majority. The optical permittivity is from r²SCAN in VASP.", "check_against_measurements": {"summary": "Barriers for holes were compared with 18 photoemission values from three groups, mostly of simple oxides on GaN. A change of insulator within one group's values was 0.63 eV off, against 1.03 eV for predicting no change, but among the metal oxides alone it was hardly better than predicting no change. Barriers for electrons failed the same check (1.6 eV off, no better than no change), and oxynitrides, the interface's own dipole and the other properties are unchecked.", "properties": {"barrier for holes": {"bar": "missed, with an error in a change of 0.63 eV, where 0.5 was allowed and predicting no change gives 1.03", "least_change_taken_as_resolved": "0.65 eV"}}, "failed": {"barrier for electrons": "an error in a change of 1.63 eV, against a bar of 0.50 and 1.60 for predicting no change"}}, "known_limit": "Against 12 measured cases on GaN and SiC, ten of this method's conduction edges were within about 0.8 eV, as often high as low. MgO's was about 3 eV too low, and that of an oxide of Al and Ti 1.5 eV too high. So a change in the barrier for electrons between insulators was no better than predicting none.", "caveats": ["By our own rule, a cell is partly crystallised if its cations' strongest Bragg peak is over half a perfect crystal's. Glassy ones have 0.15 to 0.4 of it, and some lie between.", "The hybrid's gaps of these glasses can miss those of real films by about 2 eV either way. Silica's is 9.9 eV against a measured 8.9 (Afanas'ev and Stesmans, 2000), and MgO's barriers on GaN are 2.3 eV for holes and 0.1 for electrons, against a measured 1.2 and 2.8 (Supardan and colleagues, 2019)."], "percent_of_stacks_with_a_gap": 100.0, "channel_gap_ev": 3.137, "values": {"electron_barrier_ev": -0.317, "hole_barrier_ev": 0.979, "insulator_gap_ev": 3.799, "density_g_cm3": 4.859, "optical_permittivity": 4.306}, "standard_errors_of_sampling": {"electron_barrier_ev": 0.208, "hole_barrier_ev": 0.187, "insulator_gap_ev": 0.104, "density_g_cm3": 0.043, "optical_permittivity": 0.046}, "partly_crystallised_but_counted_with_the_rest": {"stacks": "1 of 10", "cells_of_the_glass": "1 of 6"}, "definitions": "The barrier for holes is the channel's valence edge less the insulator's, and that for electrons is the insulator's conduction edge less the channel's. By our own rule, the glass's valence edge passes over one filled level for every 20 anions, which in oxides usually puts it 0.2 to 0.7 eV under the highest, and with nitrogen can put it further. Its conduction edge passes over up to as many empty levels that are spread over fewer than ten atoms.", "run_times": ["r²SCAN and HSE06 on the channel's crystal in our DFT code (8 atoms): 8 s on 16 vCPUs (Intel Xeon).", "melt, quench and vibrations of the glass with PET-MAD, 6 runs (97 atoms): 2,168 to 2,797 s each on 4 vCPUs (AMD EPYC).", "r²SCAN relaxation of the glass in our DFT code, 6 runs (97 atoms): 116 to 589 s each on 16 vCPUs (AMD EPYC, Intel Xeon).", "levels of the glass in our DFT code, once with HSE06 and twice with dielectric-dependent PBE0, 6 runs (97 atoms): 223 to 347 s each on 16 vCPUs (AMD EPYC).", "melt and quench of the insulator on the channel with PET-MAD, 10 runs (271 atoms): 733 to 3,732 s each on 16 vCPUs (AMD EPYC, Intel Xeon).", "r²SCAN relaxation of the stack in our DFT code, 10 runs (367 atoms): 246 to 896 s each on 16 vCPUs (Intel Xeon)."]}